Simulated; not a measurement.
{"formula": "BiScTe3", "space_group": "R3m", "property": "doping limits", "method": {"name": "r²SCAN+rVV10 supercells of the charged native defects, at one k-point, corrected for their size, and set against HSE06's band edges", "program": "VASP 6.6.1, with our DFT code for the band edges and the permittivity, and pydefect 0.10.1 for the correction", "known_error": "Where two crystals' limits differed by 0.75 eV or more, the one with the lower value had reached the higher measured carrier density in 26 of 26 p-type pairs, mostly against three oxides, and 36 of 47 n-type ones, and in wide gaps the limits can be too hopeful by 0.7 eV or more."}, "notes": ["The limits are from vacancies of Bi, Sc and Te; interstitial Bi, Sc and Te; the antisites Te on Sc, Te on Bi, Sc on Te, Bi on Sc and Bi on Te. Net charges are in brackets, with any spin. With its electrons paired, each is taken at its usual charges, or, if it has none, at growing charges of both signs, up to one that is too great for it, and beyond 4 only as far as its ions' full charges lead. Unpaired electrons are tried where one of those states has a level for them. A listed state needn't be the defect's stable one anywhere in the gap, and at a high charge may include carriers that the host traps beside it. The supercell has 50 atoms, and its images lie 11.2 Å apart. There, at one mean-value k-point, away from Γ, VASP relaxed 78 defect structures with PBEsol, and then, with r²SCAN+rVV10, each defect's best at each charge that it held. A relaxation stops, often at its first step in the second functional, once it is predicted to gain under 4 meV more in the first or 8 meV in the second, and that gain is counted. One that runs out of steps may have up to 50 meV left. The size correction (after Kumagai and Oba) uses a static permittivity of 17 to 43 by axis.", "A limit is the Fermi level at which the first of these native defects costs nothing, and says nothing of whether a dopant dissolves or is shallow.", "The remaining notes are on the crystal's structure and ground state.", "Without spin–orbit coupling, the gap in r²SCAN+rVV10 of a compound of Pb, Bi or Po can be far wider than the real one, as it is in PbTe and Bi₂Te₃.", "With spin–orbit coupling a gap in r²SCAN+rVV10 is usually too narrow, so it needn't be nearer the real one than the gap without."], "values": {"host_band_gap_eV": 1.29, "p_type_limit_above_valence_band_eV": -0.27, "n_type_limit_below_conduction_band_eV": 0.73, "growth_for_these_limits": "the best for each doping"}, "structure": {"cell": {"a": 4.248, "c": 30.965}, "sites": [["Bi", "3a", 0, 0, 0], ["Sc", "3a", 0, 0, 0.2038], ["Te", "3a", 0, 0, 0.3895], ["Te", "3a", 0, 0, 0.5946], ["Te", "3a", 0, 0, 0.8221]], "relaxed_in": "r²SCAN+rVV10", "starting_structure": "a calculated one, made by putting other elements into a structure from the Materials Project or the Crystallography Open Database and relaxing it with the learned potential PET-OMat"}, "ground_state": {"method": "r²SCAN+rVV10", "program": "our DFT code", "energy_above_hull_meV_per_atom": 23, "magnetic_order": "none"}, "notes_on_the_results": {"notes": ["Aligned by the mean electrostatic potential, HSE06's valence-band top lies 0.11 eV below r²SCAN+rVV10's, and its conduction-band bottom 0.17 eV above r²SCAN+rVV10's, whose gap is 1.01 eV with the supercell's settings. Spin–orbit coupling is left out, and may narrow that gap by up to about 1 eV. The chemical potentials are bounded by the crystal's competing phases, calculated in our DFT code with r²SCAN+rVV10 at 0 K. Any lower form of its own formula is ignored. These energies put the crystal 23 meV per atom above its competing phases of other formulas, which is within the functional's error, so it is taken as level with them, which narrows the chemical potentials' range or fixes them.", "p-type limit: −0.27 eV, counted from the valence-band top into the gap, and so inside the band. Only with the Fermi level there would interstitial Sc (3+) and Te on Sc (+) cost nothing. By HSE06's edges that is too near the edge to tell whether p-type doping is hindered. This is with chemical potentials, counted from the elements at 0 K, of −0.59 eV for Bi, −3.52 eV for Sc and −0.06 eV for Te, in equilibrium with solid Bi₂Te₃ from the Materials Project and solid Sc₂Te₃ from the Materials Project.", "In that growth, with the Fermi level at the valence-band top, the formation energies, in the order in which the donors would pin it, are 0.82 eV for interstitial Sc (3+), 0.27 eV for Te on Sc (+), 1.52 eV for interstitial Bi (3+), 0.59 eV for Te on Bi (+), 1.20 eV for interstitial Sc (2+, spin 1/2), 1.81 eV for interstitial Bi (2+, spin 1/2), 1.84 eV for the Te vacancy (2+), 4.95 eV for Sc on Te (5+), 3.37 eV for Sc on Te (3+), 5.02 eV for Sc on Te (4+, spin 1/2), 3.05 eV for Sc on Te (2+, spin 1/2) and 2.39 eV for Sc on Te (+). Where a defect costs more at a greater charge, by these energies it never takes that charge with the Fermi level in the gap. Interstitial Sc (3+) has 6 Te at 2.86 to 2.98 Å and 1 Sc at 3.32 Å.", "n-type limit: 0.73 eV, counted from the conduction-band bottom into the gap. With the Fermi level there, the Bi vacancy (3−) and Bi on Te (−) cost nothing. This is with chemical potentials, counted from the elements at 0 K, of −0.22 eV for Bi, −3.15 eV for Sc and −0.30 eV for Te, in equilibrium with solid Bi₂Te₃ from the Materials Project and solid Sc₂Te₃ from the Materials Project.", "In that growth, with the Fermi level at the conduction-band bottom, the formation energies, in the order in which the acceptors would pin it, are −2.18 eV for the Bi vacancy (3−), −0.73 eV for Bi on Te (−), −1.56 eV for the Te vacancy (3−, spin 1/2), −1.44 eV for the Sc vacancy (3−), −0.48 eV for Te on Sc (3−), −0.24 eV for the Te vacancy (2−), −0.52 eV for Te on Sc (5−), −0.09 eV for the Sc vacancy (2−, spin 1/2), −0.05 eV for Sc on Te (3−), 0.24 eV for Te on Sc (2−, spin 1/2), 0.45 eV for Sc on Te (2−, spin 1/2), 0.42 eV for Te on Sc (−), 1.10 eV for interstitial Te (2−), 0.67 eV for the Te vacancy (−, spin 1/2), 1.04 eV for Sc on Te (−, spin 1) and 1.99 eV for interstitial Te (−, spin 1/2). Around the Bi vacancy (3−), its 6 nearest Te (at first 3.01 to 3.32 Å away) move by up to 0.2 Å inwards.", "Interstitial Bi (5+), interstitial Bi (4+), Te on Sc (3+), Te on Sc (2+), Bi on Sc (2+) and Bi on Sc (+) are left out, since each doesn't hold that charge here, and takes electrons from the valence band or from distant atoms. Te on Sc (4−) is left out, since it doesn't hold that charge here, and gives electrons to the conduction band or to distant atoms. Whether a defect holds a charge was tested only in PBEsol or r²SCAN, so a state that is left out might be held with the Fermi level between r²SCAN's band edge and HSE06's. The p-type limit lies beyond r²SCAN's own band edge, so such a state could pin the Fermi level sooner. A hole or an electron in a wide orbital that is made of a band's own states is taken to move with that band's edge from r²SCAN to HSE06. The formation energies above include that change, which is 0.21 eV for Sc on Te (3+) and 0.11 eV for the Sc vacancy (2−, spin 1/2)."]}, "run_times": {"this_property": ["Our DFT code, r²SCAN single point, 2 runs (5 atoms): 5 s (64 k-points) and 17 s (338 k-points) on 4 vCPUs (Intel Xeon).", "Our DFT code, r²SCAN single point with band energies, 5 runs (5 atoms): from 4 s (121 k-points, bands at 4 k-points) to 8 s (64 k-points, bands at 49 k-points) on 4 vCPUs, summing to 30 s.", "Our DFT code, HSE06 single point with band energies (5 atoms, 100 k-points, bands at 3 k-points): 93 s on 16 vCPUs (AMD EPYC).", "Our DFT code, r²SCAN DFPT Γ-point phonons, permittivity and Born charges with their ground state (5 atoms, 169 k-points, further k-points of its own for the field's response): 38 s on 16 vCPUs (AMD EPYC).", "pydefect, finite-size charge corrections, 108 runs: 2 to 4 s each on 4 vCPUs, summing to 4.1 min.", "Its runs, timed or not, include those on the perfect crystal, and any on an element, but not those behind its hull of competing phases."]}}